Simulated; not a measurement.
{"material": "amorphous SiO₂/largely crystalline HfO₂ with an oxide layer of 50% Mg and 50% Sc", "family": "dipole layers between amorphous silica and largely crystalline hafnia", "design": {"dopant": "Sc", "codopant": "Mg", "share": 50}, "added_cations_1e14_per_cm2": {"Mg": 3.63, "Sc": 3.63}, "method": "Learned potentials made this structure. NEP89 quenched the two films, and PET-MAD relaxed them, and then, with every mass set to 25 u, melted the middle of the stack at 5000 K, held it at 3200 K for 4.5 ps, cooled it to 1400 K in 9 ps and then to 100 K, and relaxed it. r²SCAN at 500 eV (PAW, Γ point, dipole correction) then relaxed it for up to 12 steps, towards 0.12 eV/Å. Atoms tagged 0 stayed where the potentials put them, and those tagged 2 moved as one body. The undoped stacks' and crystalline oxides' values were calculated beforehand in the DFT code, with the same PAW files. A threshold shift is the vacuum step of a blank, which is the same stack with a layer of HfO₂, less this stack's.", "check_against_measurements": "This method missed its check: for six elements, differences between mean shifts were 0.32 V off, where 0.25 was allowed and predicting no change gives 0.44. That supports a large change's direction, and not its size. The other quantities are unchecked. Measured with Sc alone, in other stacks: −0.05 V for a whole film of its oxide, with fixed charge taken out (Adachi et al., ECS Transactions 11(4), 157, 2007).", "limits": "There is no silicon channel, gate metal or fixed charge, and the layer was put at the interface by hand. The potentials have no explicit long-range electrostatics. PET-MAD's energies favour large dipoles more than r²SCAN's do, so it probably exaggerates differences between layers. The slab's free faces can set its gap. The melt's height is fixed by an assumed volume for each oxide, which the added thickness mostly repeats.", "note": "This is one small glass. Its step scatters from glass to glass by 0.6 to 1.2 V, depending on the layer, so only the mean of many is a prediction. A state's shares are as the DFT code divides it among the atoms, and another division would give other shares.", "zero_of_the_shifts": "The blank only adds HfO₂ to HfO₂, which should shift nothing, yet its vacuum step lies 0.26 ± 0.05 V from that of the stack with no layer, for an unknown cause. So the zero of these shifts is unsure by about that much, and those from the blank were mostly more negative than the measured ones.", "threshold_shift_of_all_cells_V": {"mean": -0.277, "standard_error": 0.072, "cells": 128, "mean_from_the_stack_with_no_layer": -0.012}, "r2SCAN": {"vacuum_step_hafnia_less_silica_eV": -1.339, "slab_gap_eV": 4.072, "highest_filled_state_shares": {"O": 0.95, "Si": 0.01, "Hf": 0.02, "Sc": 0.02, "Mg": 0.01}, "lowest_empty_state_shares": {"O": 0.39, "Si": 0.0, "Hf": 0.61, "Sc": 0.0, "Mg": 0.0}, "threshold_shift_V": -0.231, "largest_force_left_eV_per_angstrom": 0.096, "dopants": {"Mg": {"effective_coordination_number": 4.33, "oxygen_bond_angstrom": 2.024, "share_of_its_oxygens_on_Si": 0.31, "share_of_its_oxygens_on_Hf": 0.69}, "Sc": {"effective_coordination_number": 4.83, "oxygen_bond_angstrom": 2.091, "share_of_its_oxygens_on_Si": 0.29, "share_of_its_oxygens_on_Hf": 0.71}}, "Si_O_Si_bridges": 43, "oxygens_on_one_Si": 10, "O_O_bonds": 0}, "structure_from_the_learned_potentials": {"cell_angstrom": [10.5, 10.5, 28.0], "elements": "O Si Si O O Si Si O O Si O O O O O O Si Si O O O O O Si O O O O O Si O O Si Si Si O O O O O Si O Si O O Si O Si O O O O O O Si Si Si O Si O Si O O O O O Si Si Si O O O O O O O Hf O O Hf Hf O Hf O Hf O O Hf O O O Hf O O Hf O Hf O O Hf O O O O Hf O O O Hf Hf O O O Hf O Hf O Hf O O O Hf O Hf O Hf O O O Hf O O Hf O O Hf O Hf O O O Hf O O O Sc O Mg O O Sc O Mg O O O O Sc Sc Mg O Mg", "tags": "011101101001001000001100111100000101100011010011010001100011010011011000122121121211212112122221111211222212211222212111211221121211122122112122111111111111111111", "positions_angstrom": [[3.617, 1.126, 7.204], [0.204, 1.772, 11.427], [7.997, 0.673, 11.586], [8.001, 0.932, 9.995], [2.63, 7.328, 5.377], [5.347, 5.695, 12.046], [3.08, 1.335, 11.167], [6.095, 4.151, 5.614], [3.81, 5.723, 12.36], [1.507, 3.139, 6.0], [9.418, 0.23, 5.831], [2.285, 8.376, 9.931], [2.141, 4.634, 5.761], [0.182, 6.115, 5.823], [6.022, 2.85, 10.008], [10.441, 2.784, 5.667], [6.279, 2.517, 5.804], [1.749, 6.162, 6.153], [7.219, 9.412, 6.682], [8.988, 1.961, 7.754], [3.665, 10.369, 11.281], [0.234, 3.348, 11.53], [2.459, 2.173, 5.103], [8.832, 9.543, 6.783], [5.99, 4.129, 12.321], [4.702, 8.17, 10.978], [7.933, 7.238, 10.543], [2.641, 8.577, 12.709], [9.32, 8.074, 6.387], [2.61, 7.685, 8.472], [4.846, 8.746, 6.144], [6.202, 2.205, 7.403], [6.778, 5.261, 6.604], [8.7, 8.234, 11.65], [9.443, 6.507, 6.759], [0.048, 1.253, 9.881], [6.748, 1.542, 12.223], [1.699, 2.822, 7.595], [9.465, 6.393, 8.39], [7.808, 2.2, 5.352], [9.234, 3.082, 14.88], [5.729, 5.957, 10.469], [3.26, 8.761, 5.92], [10.058, 5.722, 10.918], [5.09, 1.649, 5.088], [9.194, 1.832, 6.129], [2.749, 1.714, 9.675], [3.222, 8.784, 11.234], [9.324, 9.931, 8.282], [6.226, 6.407, 13.24], [3.969, 6.852, 8.786], [2.619, 8.9, 7.398], [6.53, 4.688, 8.104], [9.428, 1.135, 12.229], [5.742, 2.704, 11.592], [3.077, 2.262, 8.231], [6.088, 8.315, 7.05], [6.265, 6.781, 6.56], [9.436, 6.843, 9.954], [1.679, 1.257, 12.032], [3.602, 1.123, 5.573], [4.182, 2.29, 11.862], [8.343, 5.433, 6.26], [1.749, 6.509, 7.76], [8.339, 1.78, 15.245], [10.012, 8.296, 10.611], [5.746, 3.326, 8.481], [9.254, 0.905, 8.964], [5.223, 7.304, 9.716], [5.972, 8.356, 8.683], [3.092, 10.142, 5.07], [4.138, 3.494, 8.331], [6.28, 1.204, 16.98], [0.178, 7.887, 20.906], [0.226, 9.638, 22.861], [6.216, 9.652, 19.137], [1.592, 9.636, 21.386], [7.824, 9.604, 11.918], [4.368, 2.864, 18.104], [6.841, 2.63, 21.405], [5.244, 7.759, 18.839], [5.43, 0.885, 20.916], [4.334, 2.44, 16.022], [1.376, 2.64, 19.286], [9.433, 4.381, 22.497], [8.699, 0.608, 17.954], [8.285, 9.634, 22.926], [5.489, 4.344, 18.801], [3.735, 8.325, 17.686], [7.952, 4.38, 21.118], [6.791, 9.349, 15.245], [6.841, 6.131, 21.404], [3.028, 9.635, 22.921], [8.287, 6.134, 22.926], [1.592, 2.636, 21.384], [1.417, 6.101, 19.293], [0.072, 7.64, 18.731], [1.301, 7.754, 17.17], [3.79, 0.405, 17.601], [6.844, 9.632, 21.4], [0.93, 0.797, 17.118], [2.611, 9.526, 15.398], [5.471, 2.63, 22.877], [5.426, 4.379, 20.918], [1.591, 6.137, 21.386], [2.707, 7.887, 21.102], [3.626, 4.381, 15.93], [7.956, 7.882, 21.113], [9.431, 7.883, 22.496], [0.383, 4.352, 18.654], [5.874, 2.977, 14.932], [5.427, 7.876, 20.918], [8.286, 2.63, 22.93], [9.433, 0.883, 22.495], [5.472, 6.128, 22.877], [10.241, 4.853, 12.683], [0.176, 4.385, 20.905], [10.483, 1.094, 18.785], [8.968, 7.533, 13.054], [1.034, 9.596, 19.181], [0.228, 2.636, 22.862], [7.981, 2.472, 17.391], [2.689, 2.092, 14.927], [4.174, 4.384, 22.499], [5.47, 9.632, 22.868], [7.82, 6.349, 17.426], [9.468, 5.831, 18.527], [2.71, 0.884, 21.1], [6.657, 2.571, 19.282], [4.174, 7.883, 22.499], [6.642, 6.195, 19.276], [1.345, 4.845, 16.922], [5.299, 1.002, 18.731], [2.705, 4.388, 21.102], [0.227, 6.134, 22.863], [2.139, 9.759, 17.298], [0.18, 0.89, 20.904], [4.176, 0.883, 22.497], [6.293, 7.791, 17.195], [9.412, 2.892, 18.777], [7.958, 0.882, 21.11], [2.877, 6.29, 16.958], [3.029, 2.635, 22.913], [3.029, 6.137, 22.918], [7.682, 6.189, 15.48], [6.693, 4.763, 14.419], [6.872, 4.38, 17.374], [2.79, 6.794, 13.558], [4.686, 0.367, 14.717], [0.183, 3.041, 14.198], [1.77, 3.929, 15.117], [9.288, 3.743, 16.362], [6.618, 0.865, 14.818], [1.282, 5.454, 13.775], [3.735, 7.096, 15.336], [8.875, 8.148, 17.766], [4.204, 5.896, 18.441], [2.881, 0.281, 13.99], [4.741, 8.887, 15.75], [7.588, 9.575, 17.246], [8.54, 4.135, 13.76], [7.46, 7.723, 14.258]]}, "structure_after_r2SCAN": {"cell_angstrom": [10.5, 10.5, 28.0], "elements": "O Si Si O O Si Si O O Si O O O O O O Si Si O O O O O Si O O O O O Si O O Si Si Si O O O O O Si O Si O O Si O Si O O O O O O Si Si Si O Si O Si O O O O O Si Si Si O O O O O O O Hf O O Hf Hf O Hf O Hf O O Hf O O O Hf O O Hf O Hf O O Hf O O O O Hf O O O Hf Hf O O O Hf O Hf O Hf O O O Hf O Hf O Hf O O O Hf O O Hf O O Hf O Hf O O O Hf O O O Sc O Mg O O Sc O Mg O O O O Sc Sc Mg O Mg", "tags": "011101101001001000001100111100000101100011010011010001100011010011011000122121121211212112122221111211222212211222212111211221121211122122112122111111111111111111", "positions_angstrom": [[3.617, 1.126, 7.204], [0.055, 1.764, 11.425], [7.895, 0.578, 11.551], [7.923, 0.835, 9.961], [2.63, 7.328, 5.377], [5.12, 5.58, 11.983], [2.958, 1.29, 11.151], [6.095, 4.151, 5.614], [3.557, 5.563, 12.12], [1.507, 3.139, 6.0], [9.418, 0.23, 5.831], [2.223, 8.359, 9.909], [2.141, 4.634, 5.761], [0.182, 6.115, 5.823], [6.012, 2.809, 9.99], [10.441, 2.784, 5.667], [6.279, 2.517, 5.804], [1.749, 6.162, 6.153], [7.219, 9.412, 6.682], [8.988, 1.961, 7.754], [3.454, 10.306, 11.437], [-0.017, 3.325, 11.572], [2.459, 2.173, 5.103], [8.832, 9.543, 6.783], [5.825, 4.048, 12.271], [4.659, 8.204, 10.953], [7.787, 7.309, 10.405], [2.501, 8.377, 12.64], [9.32, 8.074, 6.387], [2.61, 7.685, 8.472], [4.846, 8.746, 6.144], [6.202, 2.205, 7.403], [6.778, 5.261, 6.604], [8.54, 8.128, 11.652], [9.443, 6.507, 6.759], [-0.027, 1.266, 9.875], [6.625, 1.431, 12.158], [1.699, 2.822, 7.595], [9.465, 6.393, 8.39], [7.808, 2.2, 5.352], [8.884, 2.89, 14.866], [5.661, 5.941, 10.48], [3.26, 8.761, 5.92], [9.701, 5.569, 10.889], [5.09, 1.649, 5.088], [9.194, 1.832, 6.129], [2.742, 1.588, 9.624], [3.142, 8.705, 11.22], [9.324, 9.931, 8.282], [5.846, 6.264, 13.272], [3.969, 6.852, 8.786], [2.619, 8.9, 7.398], [6.53, 4.688, 8.104], [9.314, 1.038, 12.196], [5.644, 2.614, 11.548], [3.077, 2.262, 8.231], [6.088, 8.315, 7.05], [6.265, 6.781, 6.56], [9.301, 6.786, 9.946], [1.54, 1.276, 11.98], [3.602, 1.123, 5.573], [4.085, 2.235, 11.785], [8.343, 5.433, 6.26], [1.749, 6.509, 7.76], [7.961, 1.59, 15.167], [9.936, 8.146, 10.733], [5.746, 3.326, 8.481], [9.199, 0.895, 8.956], [5.222, 7.31, 9.719], [5.972, 8.356, 8.683], [3.092, 10.142, 5.07], [4.138, 3.494, 8.331], [5.809, 0.91, 16.767], [-0.342, 7.499, 20.666], [-0.294, 9.251, 22.621], [5.75, 9.273, 18.904], [1.072, 9.249, 21.146], [7.736, 9.523, 11.956], [3.874, 2.458, 17.891], [6.321, 2.242, 21.165], [4.754, 7.38, 18.616], [4.91, 0.497, 20.676], [4.004, 2.088, 15.785], [0.879, 2.268, 19.027], [8.913, 3.993, 22.257], [8.213, 0.245, 17.752], [7.765, 9.246, 22.687], [4.961, 3.97, 18.547], [3.23, 7.94, 17.508], [7.432, 3.992, 20.878], [6.446, 9.068, 15.137], [6.321, 5.743, 21.164], [2.508, 9.247, 22.681], [7.767, 5.746, 22.686], [1.072, 2.248, 21.144], [0.929, 5.701, 19.034], [-0.376, 7.26, 18.514], [0.816, 7.4, 16.918], [3.362, -0.043, 17.38], [6.324, 9.244, 21.16], [0.441, 0.408, 16.877], [2.234, 9.181, 15.188], [4.951, 2.242, 22.637], [4.905, 3.992, 20.678], [1.071, 5.749, 21.146], [2.187, 7.499, 20.862], [3.339, 4.067, 15.736], [7.436, 7.494, 20.873], [8.911, 7.495, 22.256], [-0.133, 3.948, 18.323], [5.503, 2.629, 14.652], [4.907, 7.488, 20.678], [7.766, 2.242, 22.69], [8.913, 0.496, 22.255], [4.952, 5.741, 22.637], [9.835, 4.793, 12.696], [-0.344, 3.998, 20.665], [10.014, 0.699, 18.563], [8.67, 7.263, 12.994], [0.56, 9.219, 18.956], [-0.292, 2.248, 22.622], [7.52, 2.134, 17.274], [2.363, 1.776, 14.701], [3.654, 3.996, 22.259], [4.95, 9.245, 22.628], [7.371, 5.998, 17.296], [8.993, 5.469, 18.372], [2.189, 0.497, 20.86], [6.164, 2.225, 19.052], [3.654, 7.495, 22.259], [6.141, 5.8, 19.054], [0.973, 4.473, 16.667], [4.817, 0.624, 18.507], [2.185, 4.001, 20.863], [-0.293, 5.746, 22.623], [1.661, 9.385, 17.047], [-0.34, 0.502, 20.665], [3.656, 0.495, 22.257], [5.8, 7.412, 16.971], [8.913, 2.48, 18.676], [7.438, 0.495, 20.87], [2.421, 5.969, 16.756], [2.509, 2.248, 22.673], [2.508, 5.749, 22.678], [7.388, 5.898, 15.368], [6.265, 4.501, 14.408], [6.336, 4.026, 17.078], [2.502, 6.545, 13.379], [4.341, 0.041, 14.569], [-0.178, 2.845, 14.187], [1.522, 3.635, 14.868], [8.947, 3.478, 16.399], [6.284, 0.558, 14.674], [0.969, 5.284, 13.666], [3.359, 6.772, 15.175], [8.402, 7.785, 17.618], [3.712, 5.536, 18.253], [2.573, -0.06, 13.782], [4.33, 8.566, 15.593], [7.141, 9.201, 17.088], [8.178, 3.946, 13.772], [7.153, 7.461, 14.207]]}, "run_times": ["melt and quench of 2 cells with the learned potential PET-MAD, 64 runs (162 atoms): 2,001 to 4,975 s each on 4 vCPUs (AMD EPYC, Intel Xeon).", "r²SCAN relaxation, 128 runs (162 atoms): 108 to 693 s each on 16 vCPUs (AMD EPYC, Intel Xeon).", "HSE06 single point, 4 runs (162 atoms): 415 to 692 s each on 16 vCPUs (AMD EPYC)."]}